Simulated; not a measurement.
{"formula": "DyBi2O4I", "space_group": "P4/mmm", "property": "point defect", "of": {"defect": "O vacancy"}, "method": {"name": "HSE06 supercell at one k-point, with the atoms held where r²SCAN left them after a search in PBEsol, and corrected for its size", "program": "VASP 6.6.1, with our DFT code for the band gap and the permittivities, and pydefect 0.10.1 for the correction", "known_error": "Seven anion vacancies' levels were 0.5 eV from measured ones on average."}, "notes": ["Charges from +2 to 0 were calculated, in a supercell of 64 atoms whose images lie 11.1 Å apart. There, at one mean-value k-point, away from Γ, VASP relaxed six defect structures with PBEsol, and then, with r²SCAN, the best at each charge that the defect held. A relaxation stops, often at its first step in the second functional, once it is predicted to gain under 4 meV more in the first or 8 meV in the second, and that gain is counted. One that runs out of steps may have up to 50 meV left. The size correction (after Kumagai and Oba) uses a static permittivity of 18 to 29 by axis.", "The remaining notes are on the crystal's structure and ground state.", "Dy is calculated as trivalent, with its 4f electrons held in the core, so their moment and levels are left out. Its PAW file is pslibrary's, regenerated with an added f projector that was set by agreement with VASP.", "The gap in r²SCAN is typically 20 to 30% too narrow, by our tests.", "With spin–orbit coupling a gap in r²SCAN is usually too narrow, so it needn't be nearer the real one than the gap without.", "The ground state's values with spin–orbit coupling are our DFT code's without it, plus the changes that VASP finds in r²SCAN, since our DFT code can't add it with our PAW files that hold 4f electrons in the core."], "caution": "Some of these results are doubtful; see the notes after them.", "structure": {"cell": {"a": 3.907, "c": 9.677}, "sites": [["Dy", "1a", 0, 0, 0], ["Bi", "2h", 0.5, 0.5, 0.2543], ["O", "4i", 0, 0.5, 0.1414], ["I", "1b", 0, 0, 0.5]], "relaxed_in": "r²SCAN", "starting_structure": "a measured one from the Crystallography Open Database"}, "values": {"host_band_gap_eV": 2.17, "stable_charges": null, "transition_levels": [{"charges": "+2/0", "above_valence_band_eV": null, "below_conduction_band_eV": null}]}, "ground_state": {"method": "r²SCAN", "program": "our DFT code", "energy_above_hull_meV_per_atom": 0, "magnetic_order_without_4f_moments": "none"}, "notes_on_the_results": {"notes": ["VASP then ran HSE06 on four of the defect's structures and on the perfect cell, with the atoms held. Those are the states that were stable in r²SCAN or might become so, and the hybrid hasn't tested any other charge. The valence-band top is the perfect cell's highest level, moved by r²SCAN's step from its k-point to the true top, and the gap of 2.2 eV is HSE06's by our DFT code. These values leave out spin–orbit coupling, which narrows the ground state's gap by 0.36 eV. The 4f electrons of Dy are held in the core, so any band edge, level or trapping that they would bring is left out.", "As the Fermi level rises through the gap, the defect's charge seems to go from +2 to 0. (+2/0) isn't settled: at a charge of +1, the study in r²SCAN, with self-interaction taken out, traps its electron, and the hybrid binds it less than that study does, and by under 0.6 eV if at all, on a structure from that study. Whatever that state's energy, the charges +2 and 0 cross 1.89 eV above the valence-band top and 0.28 eV below the conduction-band bottom. The charge of 0 may not be stable at all, since the state at a charge of +1 may lie lower. No negative state was found to be stable in the gap.", "Counting from the valence-band top, the study from r²SCAN's energies, in the same gap, has (+2/+1) at 1.70 eV; (+1/0) unsettled at 2.03 eV. That study's energy at a charge of +1 isn't plain r²SCAN's, whose self-interaction tends to spread a carrier. The trapped electron's energy is taken from its orbital, as calculated in the same structure without that carrier. Not all of that study's levels are settled.", "At a charge of +2, its 2 nearest Bi (at first 2.24 Å away) move about 0.3 Å outwards, and its 2 nearest Dy (at first 2.39 Å away) move about 0.2 Å outwards. At a charge of 0, its 2 nearest Bi (at first 2.24 Å away) move about 0.15 Å inwards, and its 2 nearest Dy (at first 2.39 Å away) move about 0.15 Å outwards.", "With self-interaction taken out, the study in r²SCAN traps an electron 0.47 eV from the conduction-band bottom, at a charge of +1. Methods can differ by half an eV or more on such a carrier, even on one structure.", "No run was made at a negative charge, since the search stops where PBEsol shows no level of the defect's own for more electrons, so such a state isn't ruled out.", "These further numbers aren't settled. A state at a charge of +1 isn't counted, since a carrier is bound less than in r²SCAN with its self-interaction taken out. If it is counted, then by HSE06's own states, at +2, +1 and 0, the metastable (+2/+1) lies 0.21 eV below the conduction-band bottom.", "The remaining notes are on the crystal's structure and ground state.", "The ground state's band edges weren't searched for again with spin–orbit coupling, so its gap with that may be too wide."]}, "run_times": {"this_property": ["Our DFT code, r²SCAN single point, 2 runs (8 atoms): 6 s (64 k-points) and 8 s (256 k-points) on 4 vCPUs (AMD EPYC).", "Our DFT code, HSE06 single point with band energies (8 atoms, 64 k-points, bands at 1 k-point): 21 s on 16 vCPUs (AMD EPYC).", "Our DFT code, r²SCAN single point with band energies (8 atoms, 128 k-points, bands at 4 k-points): 7 s on 4 vCPUs (AMD EPYC).", "Our DFT code, r²SCAN DFPT Γ-point phonons, permittivity and Born charges with their ground state (8 atoms, 100 k-points, 400-point k-mesh for the field's response in a reduced basis, 864-point k-mesh for the sum of the electric susceptibility): 1.9 min on 16 vCPUs (AMD EPYC).", "pydefect, finite-size charge corrections, 12 runs: 2 to 4 s each on 4 vCPUs (AMD EPYC), summing to 30 s.", "Its runs, timed or not, include those on the perfect crystal, and the semilocal search for the defect's structures."]}}